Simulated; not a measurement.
{"formula": "CaCu5", "space_group": "R32", "property": "plasma frequency and Fermi velocity", "method": {"name": "r²SCAN", "program": "The DFT code and BoltzTraP2 26.3.1", "known_error": "In our tests on 28 metals, its plasma frequencies missed the measured ones by 13% in the median and were mostly too high, most of all in the magnets Fe and FeSn, at 1.7 and 2.6 times the measured."}, "notes": ["BoltzTraP2 interpolated the bands from 670 irreducible k-points. The sums over the Fermi surface are at 300 K, without spin–orbit coupling. The plasma frequency is Drude's, unscreened. All electrons are taken to have one mean free path λ, which isn't calculated. Correlations that make electrons heavier are left out."], "caution": "The crystal's structure or ground state is in some doubt; see the notes after the results.", "values": {"plasma_frequency_eV": 4.53, "rms_fermi_velocity_1e5_m_per_s": 5.94, "resistivity_times_mean_free_path_1e-16_ohm_m2": 15.2, "lowest_plasma_frequency_eV": 3.78, "highest_plasma_frequency_eV": 4.86, "resistivity_times_mean_free_path_along_best_axis_1e-16_ohm_m2": 13.9, "resistivity_times_mean_free_path_along_worst_axis_1e-16_ohm_m2": 18.6}, "structure": {"cell": {"a": 4.762, "c": 12.947}, "sites": [["Ca", "3a", 0, 0, 0], ["Cu", "6c", 0, 0, 0.3179], ["Cu", "9e", 0.2954, 0, 0.5]], "relaxed_in": "r²SCAN", "starting_structure": "a guess, made by putting other elements into a known structure and scaling its cell"}, "ground_state": {"method": "r²SCAN", "program": "dft", "energy_above_hull_meV_per_atom": 265, "magnetic_order": "none"}, "notes_on_the_results": {"notes": ["The plasma frequency is 4.86 eV in the ab plane and 3.78 along c, with a root mean square of 4.53. On their own k-mesh, these sums have 0.31 states per eV and atom at the Fermi level.", "The resistivity times λ is 13.9 × 10⁻¹⁶ Ω m² in the ab plane and 18.6 along c, with a harmonic mean of 15.2.", "The remaining notes are on the crystal's structure and ground state.", "The crystal lies 265 meV per atom above another structure of this formula, one from the Materials Project in space group P6/mmm."]}, "run_times": {"this_property": ["r²SCAN single point with band energies, 4 runs (6 atoms, 8×8×8 k-mesh): from 25 s (bands at 111 k-points) to 68 s (bands at 320 k-points) on 4 vCPUs (Intel Xeon), summing to 3.2 min.", "r²SCAN single point with band energies (6 atoms, 8×8×8 k-mesh, bands at 670 k-points): 10 s on 16 vCPUs (AMD EPYC).", "BoltzTraP2, band interpolation and Boltzmann transport, 3 runs (6 atoms, 4 bands): from 10 s (670 irreducible k-points) to 11 s (288 irreducible k-points) on 4 vCPUs (Intel Xeon), summing to 32 s.", "Together these used 18 vCPU-minutes."]}}